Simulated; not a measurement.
{"material": "AlN with La on 33.3% of the cation sites, as a (0001) film at 0% biaxial strain", "series": ["AlN with 16 X on cation sites, in a cell of 48 formula units, as a film at 0% strain: the element X changes", "AlN with n La on cation sites, in a cell of 48 formula units, as a film at 0% strain: the number n changes", "AlN with 16 La on cation sites, in a cell of 48 formula units, as a film: the strain changes"], "method": "Plane-wave PAW DFT in our DFT code, with static nuclei, in a neutral periodic cell of 48 formula units, Al32La16N48. Structures were searched with the learned potential PET-MAD, which also proposed the steps, and relaxed on r²SCAN+rVV10's forces at the k-point (¼, ¼, ¼). Values in r²SCAN, PBEsol and LDA are each relaxed again in that functional, on its own lattice, and HSE06's are single points on the r²SCAN+rVV10 structures. Energies, gaps and charges are taken on four k-points that include Γ, after a search for lower electronic states, which also tries spin in the main method, and in the others if the gap is narrow. A gap is between the last filled and the first empty level there, a defect's included. The smooth cutoff is centred at 570 eV, or 510 eV in HSE06. The film is a bulk cell with no surfaces, whose plane is held at this strain from the same composition's stress-free wurtzite phase (positive is tensile). Its height is free. The cations are in one fixed quasi-random arrangement. Coordinations are Hoppe's effective ones, with their weighted bond lengths. The layered structure is the wurtzite's own cell, relaxed with each column's mean buckling held at zero, so it needn't be a minimum. Two cells' levels are lined up by the mean electrostatic potential at their N atoms. There is no vibrational, surface or interface energy.", "known_errors": ["The checks against measurements give mean differences, for r²SCAN+rVV10 unless another method is named. Our marks were set beforehand. A value's is in brackets, and changes between compositions or stresses have to be within 50% of their size, with 80% going the right way.", "The lattice constant a, against AlScN and GaScN films: 0.8% off on 13 values (mark 1%); the changes are 31% off; 9 of 9 go the right way. This met our marks.", "The ratio c/a, against AlScN, AlBN, GaScN and ZnMgO films: 0.9% off on 20 values (mark 1.5%); the changes are 33% off; 12 of 12 go the right way. This met our marks.", "The HSE06 gap, against AlScN, AlBN, AlYN and ZnMgO films: 12% off on 13 values (mark 10%); the changes are 39% off; 7 of 8 go the right way. This missed our marks.", "The dopant's share past which rock salt is lower than wurtzite, against where it first appears in films: 33% off on 4 values (mark 25%). This missed our marks. It's 49% against 35 to 40% in AlScN, 37% against 58% in ZnMgO, and 19% against 30% in AlCrN.", "Other dopants weren't checked, nor the effects of vacancies or strain.", "VASP's r²SCAN+rVV10 differs by 1% on 7 energies (of 339 meV per formula unit on average).", "In undoped crystals, on 33 energies (of 350 meV per formula unit on average), the differences from the RPA are 3% for r²SCAN+rVV10, 5% for r²SCAN, 9% for PBEsol, 6% for LDA and 4% for HSE06.", "A doped cell's stress-free phases are searched twice, the second time harder. So a lower form may remain.", "Another quasi-random arrangement of the dopants changed 36 energies between phases by 5% on average, and 27 meV per formula unit at most."], "changes": {"from": "AlN with La on 33.3% of the cation sites, stress-free", "the wurtzite phase's gap, in eV": {"r²SCAN+rVV10": 0.0, "r²SCAN": 0.0, "PBEsol": 0.0, "LDA": 0.0, "HSE06": 0.0, "methods_agree_on_the_sign": "too close to tell"}, "the wurtzite phase's last filled and first empty levels, in eV": {"HSE06": [0.0, 0.0]}}, "phases": {"wurtzite": {"search": "PET-MAD relaxed 17 starts, of which 17 kept this phase, and r²SCAN+rVV10 refined 1.", "r²SCAN+rVV10": {"a_A": 3.377, "c_A": 5.401, "c_over_a": 1.599, "mean_u": 0.383, "least_and_most_buckling_of_a_column_A": [0.2, 0.9], "volume_per_cation_site_A3": 26.68, "by_element": {"Al": {"coordination": 3.9, "bond_A": 1.93, "bader_charge_e": 2.47}, "La": {"coordination": 4.0, "bond_A": 2.372, "bader_charge_e": 1.79}, "N": {"coordination": 3.0, "bond_A": 1.955, "bader_charge_e": -2.24}}, "mean_stress_in_the_plane_GPa": 0.0}, "r²SCAN": {"a_A": 3.386, "c_A": 5.41}, "PBEsol": {"a_A": 3.377, "c_A": 5.388}, "LDA": {"a_A": 3.347, "c_A": 5.349}, "gap_eV": {"r²SCAN+rVV10": 2.14, "r²SCAN": 2.17, "PBEsol": 1.72, "LDA": 1.75, "HSE06": 2.9}}, "layered hexagonal (held flat)": {"not_found": "In r²SCAN+rVV10 it distorted past our own limit of 0.40 Å rms. It ended 0.45 Å rms from that lattice's sites. That end lies at +294.3 meV per formula unit from the wurtzite phase."}}, "r²SCAN+rVV10_structure_of_the_wurtzite_phase": {"cell_A": [[10.132, 0.0, 0.0], [0.0, 11.7, 0.0], [0.0, 0.0, 10.802]], "fractional_positions": {"Al": "0.9970 0.0249 0.9895; 0.1663 0.2417 0.9953; 0.9956 0.1522 0.2353; 0.9945 0.0205 0.5005; 0.1364 0.2629 0.4999; 0.9871 0.1724 0.7439; 0.1535 0.4114 0.7518; 0.9922 0.6816 0.2815; 0.1575 0.9361 0.2701; 0.9844 0.5011 0.5245; 0.9822 0.6700 0.7511; 0.1517 0.9208 0.7579; 0.3253 0.1691 0.2665; 0.5131 0.4045 0.2577; 0.5280 0.2501 0.4589; 0.3322 0.4915 0.0095; 0.4975 0.7390 0.9931; 0.5271 0.9217 0.2626; 0.5284 0.7506 0.5074; 0.5181 0.9007 0.7371; 0.8216 0.2442 0.9677; 0.6835 0.1497 0.2650; 0.6912 0.9924 0.4957; 0.8357 0.2483 0.5093; 0.6733 0.1536 0.7178; 0.8294 0.4130 0.7316; 0.6441 0.4962 0.9844; 0.8498 0.9230 0.2673; 0.6870 0.5055 0.5125; 0.8317 0.7516 0.5156; 0.6757 0.6679 0.7396; 0.8453 0.9253 0.7358", "La": "0.1508 0.4037 0.2440; 0.9749 0.4837 0.9847; 0.1214 0.7642 0.0156; 0.1581 0.7720 0.5072; 0.3406 0.9860 0.0110; 0.5140 0.2624 0.0301; 0.3616 0.0158 0.4897; 0.3207 0.1611 0.7344; 0.5227 0.3925 0.7429; 0.3476 0.6760 0.2398; 0.3376 0.4803 0.4939; 0.3428 0.6733 0.7618; 0.6687 0.0069 0.9941; 0.8247 0.3987 0.2667; 0.7974 0.7670 0.9941; 0.6802 0.6630 0.2534", "N": "0.0014 0.9992 0.1824; 0.1626 0.2105 0.1721; 0.9869 0.1776 0.4261; 0.1212 0.4184 0.4562; 0.0023 0.0138 0.6808; 0.1248 0.2626 0.6782; 0.9955 0.1821 0.9270; 0.1845 0.3999 0.9445; 0.9787 0.5416 0.1992; 0.1483 0.7732 0.2531; 0.9709 0.6549 0.4584; 0.1475 0.9625 0.4369; 0.9937 0.5017 0.7102; 0.1323 0.7620 0.7333; 0.9637 0.6629 0.9201; 0.1426 0.9490 0.9281; 0.3471 0.0029 0.2447; 0.5118 0.2335 0.2554; 0.3114 0.2228 0.4335; 0.5573 0.4136 0.4278; 0.3331 0.9528 0.7060; 0.5201 0.2124 0.6338; 0.3267 0.1738 0.9474; 0.4826 0.4338 0.9443; 0.3569 0.4662 0.1922; 0.5230 0.7920 0.1573; 0.3662 0.6831 0.4636; 0.5495 0.8986 0.4340; 0.3108 0.4785 0.7029; 0.5375 0.7540 0.6767; 0.3310 0.6573 0.9951; 0.5159 0.8771 0.9072; 0.6855 0.9975 0.2215; 0.8265 0.2154 0.1565; 0.6933 0.1584 0.4391; 0.8350 0.4118 0.4867; 0.6775 0.9931 0.6786; 0.8293 0.2449 0.6841; 0.6677 0.1770 0.8916; 0.7801 0.3978 0.9105; 0.6459 0.4728 0.1586; 0.8610 0.7737 0.2118; 0.6815 0.6638 0.4655; 0.8521 0.9172 0.4510; 0.6917 0.5161 0.6829; 0.8334 0.7590 0.6960; 0.6307 0.6455 0.9179; 0.8611 0.9437 0.9103"}}, "run_times": ["one phase's search with PET-MAD, and its r²SCAN+rVV10 relaxations in our DFT code (96 atoms): 301 s on 4 vCPUs (AMD EPYC).", "one phase's search with PET-MAD, and its r²SCAN+rVV10 relaxations in our DFT code (96 atoms): 223 s on 8 vCPUs (AMD EPYC).", "one phase's r²SCAN+rVV10 relaxations in our DFT code as a clamped film, with starts and steps from PET-MAD (96 atoms): 235 s on 8 vCPUs (Intel Xeon).", "relaxations in our DFT code, with steps from PET-MAD, with no result as it ran out of memory: 216 s on 8 vCPUs (Intel Xeon).", "one route's r²SCAN+rVV10 relaxations and elastic bands in our DFT code, with starts and steps from PET-MAD (96 atoms): 597 s on 16 vCPUs (AMD EPYC).", "r²SCAN+rVV10 single points in our DFT code, with a search for lower electronic states and Bader charges (96 atoms): 325 s on 8 vCPUs (Intel Xeon).", "the phases, bands and saddle relaxed again in r²SCAN, in our DFT code, with steps from PET-MAD (96 atoms): 522 s on 8 vCPUs (Intel Xeon).", "r²SCAN single points in our DFT code, with a search for lower electronic states (96 atoms): 39 s on 8 vCPUs (Intel Xeon).", "the phases, bands and saddle relaxed again in PBEsol, in our DFT code, with steps from PET-MAD (96 atoms): 301 s on 8 vCPUs (Intel Xeon).", "PBEsol single points in our DFT code, with a search for lower electronic states (96 atoms): 25 s on 8 vCPUs (Intel Xeon).", "the phases, bands and saddle relaxed again in LDA, in our DFT code, with steps from PET-MAD (96 atoms): 287 s on 8 vCPUs (Intel Xeon).", "LDA single points in our DFT code, with a search for lower electronic states (96 atoms): 17 s on 8 vCPUs (AMD EPYC).", "HSE06 single points in our DFT code, with a search for lower electronic states (96 atoms): 303 s on 16 vCPUs (Intel Xeon)."]}